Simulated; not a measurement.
{"formula": "SrBiF5", "space_group": "C2/c", "property": "Seebeck coefficient against doping and temperature", "of": {"carriers": "electrons"}, "method": {"name": "Boltzmann equation at a constant relaxation time, on HSE06's bands with spin–orbit coupling, as our own script fitted them to its levels and r²SCAN's", "program": "The DFT code and BoltzTraP2 26.3.1", "known_error": "In our only tests with gaps over 1 eV in r²SCAN, on three oxides and TiCoSb, whose gaps reach 2.2 eV, it fell short of all 14 measured coefficients, typically by a third. Our checks add no k-points between the lines that a note describes, so a value can occasionally be off by several times what they show, above all where many bands cross near an edge, as in a supercell."}, "notes": ["Each mass is that of one parabolic band with as many electrons and the same conductivity or Seebeck coefficient.", "While one sign of carrier conducts, the coefficient depends on how the relaxation time changes with energy, and not on its length. The second set of values has scattering in proportion to the density of states, which in doped crystals missed measurements by more, nearly always falling short, and sometimes had the wrong sign.", "Doping only moves the Fermi level in the static crystal's bands, which is crude at 10²¹ per cm³. Phonon drag and polarons are left out, and whether the crystal can be so doped or so heated isn't calculated.", "The remaining notes are on the crystal's structure and ground state.", "Without spin–orbit coupling, the gap in r²SCAN of a compound of Pb, Bi or Po can be far wider than the real one, as it is in PbTe and Bi₂Te₃.", "With spin–orbit coupling a gap in r²SCAN is usually too narrow, so it needn't be nearer the real one than the gap without."], "caution": "Some of these results are doubtful; see the notes after them.", "values": {"net_doping_per_cm3": [1e+18, 1e+19, 1e+20, 1e+21], "seebeck_coefficient_microvolt_per_K": {"300 K": [-699, -501, -302, -111], "600 K": [-760, -561, -363, -167], "900 K": [-798, -599, -401, -205]}, "seebeck_coefficient_with_scattering_by_density_of_states_microvolt_per_K": {"300 K": [-687, -488, -289, -89], "600 K": [-749, -551, -353, -162], "900 K": [-794, -595, -397, -204]}, "seebeck_coefficient_by_axis_microvolt_per_K": {"best conducting": {"300 K": [-710, -512, -318, -136], "600 K": [-788, -589, -391, -193], "900 K": [-821, -623, -424, -226]}, "second": {"300 K": [-686, -487, -283, -65], "600 K": [-702, -503, -304, -92], "900 K": [-722, -523, -324, -116]}, "third": {"300 K": [null, null, null, null], "600 K": [null, null, null, null], "900 K": [null, null, null, null]}}, "conductivity_over_relaxation_time_1e18_per_ohm_m_s": {"300 K": [0.0064, 0.064, 0.64, 6.1], "600 K": [0.0057, 0.057, 0.57, 5.4], "900 K": [0.0052, 0.052, 0.52, 4.9]}, "conductivity_over_relaxation_time_by_axis_1e18_per_ohm_m_s": {"best conducting": {"300 K": [0.011, 0.11, 1.1, 12], "600 K": [0.011, 0.11, 1.1, 12], "900 K": [0.012, 0.12, 1.2, 12]}, "second": {"300 K": [0.0085, 0.085, 0.84, 6.5], "600 K": [0.0056, 0.056, 0.54, 4.1], "900 K": [0.0037, 0.037, 0.36, 2.8]}, "third": {"300 K": [null, null, null, null], "600 K": [null, null, null, null], "900 K": [null, null, null, null]}}, "fermi_level_above_the_conduction_band_bottom_eV": {"300 K": [-0.16, -0.1, -0.04, 0.05], "600 K": [-0.36, -0.24, -0.12, 0.03], "900 K": [-0.57, -0.39, -0.21, -0.01]}, "conductivity_mass_in_electron_masses": {"300 K": [4.4, 4.4, 4.4, 4.6], "600 K": [4.9, 4.9, 5.0, 5.3], "900 K": [5.4, 5.4, 5.5, 5.7]}, "seebeck_mass_in_electron_masses": {"300 K": [4.9, 4.9, 4.8, 4.1], "600 K": [3.9, 3.9, 3.9, 3.6], "900 K": [3.5, 3.5, 3.5, 3.3]}, "highest_power_factor_over_relaxation_time_1e10_W_per_m_K2_s": {"300 K": 8.6, "600 K": 15, "900 K": 21}, "doping_at_that_power_factor_per_cm3": {"300 K": 5e+20, "600 K": 9e+20, "900 K": 1e+21}, "seebeck_coefficient_at_that_power_factor_microvolt_per_K": {"300 K": -168, "600 K": -177, "900 K": -205}, "gap_of_these_bands_eV": 5.15}, "structure": {"cell": {"a": 4.363, "b": 16.026, "c": 5.783, "beta": 92.67}, "sites": [["Sr", "4e", 0, 0.179, 0.25], ["Bi", "4e", 0, 0.4225, 0.25], ["F", "4e", 0, 0.8689, 0.25], ["F", "8f", 0.0069, 0.3076, 0.9949], ["F", "8f", 0.2439, 0.4582, 0.6082]], "relaxed_in": "r²SCAN", "starting_structure": "a calculated one, made by putting other elements into a structure from the Materials Project or the Crystallography Open Database and relaxing it with the learned potential PET-OMat"}, "ground_state": {"method": "r²SCAN", "program": "dft", "energy_above_hull_meV_per_atom": 21, "magnetic_order": "none"}, "notes_on_the_results": {"notes": ["The bands are r²SCAN's, corrected by a fit to HSE06's own levels at 45 k-points. Near the edges the fit misses a point that is left out of it by about 1 meV, on average.", "The bands have a gap of 5.15 eV, against a gap of 4.32 eV in r²SCAN with spin–orbit coupling.", "Within 0.3 eV of their bottom, the conduction bands have minima at the zone-boundary point k = (0.5, 0.5, 0) (one valley) and at the zone-boundary point k = (0.5, 0.5, 0) (one valley, 0.28 eV higher). Here k is in the reciprocal axes of the conventional cell. Valleys with a barrier of under 15 meV between them count as one. Where two bands cross, the interpolation can make the crossing look like a valley.", "The sums count the calculated bands' states within 1.2 eV of the band edges, with BoltzTraP2's limit on the Fermi function's argument (fd._FD_XMAX) set to 60. For the second set, our script finds the mean squared velocity at each energy in bins of 0.005 meV, on up to eight randomly shifted k-meshes.", "BoltzTraP2 interpolated the bands from 494 k-points that symmetry leaves distinct, and misses further points near the edges by about 1 meV. The crystal's lattice planes lie up to 8.0 Å apart, so each k-point near a band edge was put on a line of 12 across the zone, at right angles to those planes. As a check, the sums were repeated with lines of half as many, and with a Fourier series that is smoother from one line to the next, each time with other random shifts. That changes the given tables of Seebeck coefficients and conductivities by 1% or less, with a coefficient's size taken as at least 86 μV/K and at most 500. The values along an axis are null wherever it conducts under 2% as well as the best, since the fit's errors of a few meV can exceed the bands' own dispersion along it.", "The values without an axis are for grains of all orientations side by side. In so low a symmetry the axes are the conductivity's principal ones, which are found anew at each doping and temperature. It can conduct under 5% as well along the third as it does at best, so the coefficient there is of little use.", "The highest power factor is sought among the dopings of 10¹⁷ to 10²¹ per cm³ that give the coefficient the carriers' own sign, and leave the Fermi level within 0.5 eV of the gap. At 900 K it is still rising at one of those limits."]}, "run_times": {"this_property": ["r²SCAN+SOC single point with band energies, 5 runs (14 atoms, 48 k-points): from 10 s (bands at 4 k-points) to 25 s (bands at 74 k-points) on 16 vCPUs (AMD EPYC), summing to 97 s.", "Gaussian-process model of a hybrid's correction to the bands, 3 runs: 1 s each on 4 vCPUs (AMD EPYC), summing to 3 s.", "HSE06+SOC single point with band energies, 3 runs (14 atoms, 36 k-points, light settings): from 78 s (bands at 9 k-points) to 1.7 min (bands at 12 k-points) on 16 vCPUs (AMD EPYC), summing to 4.5 min.", "r²SCAN+SOC single point with band energies, 3 runs (14 atoms, 48 k-points): from 80 s (bands at 104 k-points) to 83 s (bands at 105 k-points) on 16 vCPUs (Intel Xeon), summing to 4.1 min.", "BoltzTraP2, band interpolation and Boltzmann transport, 3 runs (14 atoms, 4 bands): from 6 s (262 irreducible k-points) to 8 s (494 irreducible k-points) on 4 vCPUs (AMD EPYC), summing to 22 s.", "BoltzTraP2, band interpolation and search for valleys (14 atoms, 4 bands, 186 irreducible k-points): 3 s on 4 vCPUs (AMD EPYC).", "Together these used 2.8 vCPU-hours."]}}